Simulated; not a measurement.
{"formula": "LuTa3O9", "space_group": "P2_1/m", "property": "electric field gradients and quadrupole couplings", "method": {"name": "r²SCAN", "program": "dft", "known_error": "In our tests on 74 crystals, 83 quadrupole couplings of various elements lay typically 10% from the measured ones, and within 25% four times in five, though small ones can be far off."}, "notes": ["The gradients are for atoms at rest. Vzz is the tensor's principal value of largest size. A coupling is the size of eQVzz/h, for the isotope's tabulated quadrupole moment Q (Stone, IAEA, INDC(NDS)-0833, 2021). A site's number counts its element's sites in the structure's order.", "Spin–orbit coupling is left out, which can move the gradients at and beside Lu and Ta. In our tests it moved some heavy elements' by next to nothing, and Bi's in Bi₂Se₃ by over half.", "The remaining notes are on the crystal's structure and ground state.", "In a wide-gap oxide of Ti, V, Nb, Ta, Mo or W, the gap in r²SCAN is typically 0 to 15% below the measured edge of absorption, by our tests."], "caution": "Some of these results are doubtful; see the notes after them.", "values": {"sites": {"Lu": {"Vzz_1e21_V_per_m2": -8.4, "asymmetry": 0.69, "isotope": "175Lu", "quadrupole_coupling_size_MHz": 709, "highest_NQR_line_MHz": 144}, "Ta1": {"Vzz_1e21_V_per_m2": -28.3, "asymmetry": 0.77, "isotope": "181Ta", "quadrupole_coupling_size_MHz": 2168, "highest_NQR_line_MHz": 435}, "Ta2": {"Vzz_1e21_V_per_m2": -9.79, "asymmetry": 0.85, "isotope": "181Ta", "quadrupole_coupling_size_MHz": 751, "highest_NQR_line_MHz": 148}, "O1": {"Vzz_1e21_V_per_m2": -0.56, "asymmetry": 0.91, "Vzz_axis": "at 82° to its shortest bond (to Ta)", "isotope": "17O", "quadrupole_coupling_size_MHz": 0.348, "highest_NQR_line_MHz": 0.093}, "O2": {"Vzz_1e21_V_per_m2": -2.19, "asymmetry": 0.59, "Vzz_axis": "at 89° to its shortest bond (to Ta)", "isotope": "17O", "quadrupole_coupling_size_MHz": 1.36, "highest_NQR_line_MHz": 0.384}, "O3": {"Vzz_1e21_V_per_m2": -3.08, "asymmetry": 0.55, "Vzz_axis": "along c", "isotope": "17O", "quadrupole_coupling_size_MHz": 1.91, "highest_NQR_line_MHz": 0.544}, "O4": {"Vzz_1e21_V_per_m2": 3.14, "asymmetry": 0.95, "Vzz_axis": "towards a neighbouring Ta", "isotope": "17O", "quadrupole_coupling_size_MHz": 1.94, "highest_NQR_line_MHz": 0.518}, "O5": {"Vzz_1e21_V_per_m2": -1.52, "asymmetry": 0.63, "Vzz_axis": "at 66° to its shortest bond (to Ta)", "isotope": "17O", "quadrupole_coupling_size_MHz": 0.941, "highest_NQR_line_MHz": 0.265}, "O6": {"Vzz_1e21_V_per_m2": -1.35, "asymmetry": 0.77, "Vzz_axis": "at 58° to its shortest bond (to Ta)", "isotope": "17O", "quadrupole_coupling_size_MHz": 0.836, "highest_NQR_line_MHz": 0.23}}}, "structure": {"cell": {"a": 5.192, "b": 7.406, "c": 8.219, "beta": 92.52}, "sites": [["Lu", "2e", 0.0325, 0.25, 0.4344], ["Ta", "2a", 0, 0, 0], ["Ta", "4f", 0.4715, 0.0079, 0.6968], ["O", "2e", 0.1049, 0.25, 0.9771], ["O", "2e", 0.3269, 0.25, 0.651], ["O", "2e", 0.4158, 0.25, 0.313], ["O", "4f", 0.1443, 0.5673, 0.7829], ["O", "4f", 0.2557, 0.5461, 0.4669], ["O", "4f", 0.3292, 0.5588, 0.1187]], "relaxed_in": "r²SCAN", "starting_structure": "a calculated one from the Materials Project"}, "ground_state": {"method": "r²SCAN", "program": "dft", "energy_above_hull_meV_per_atom": 5, "magnetic_order": "none"}, "notes_on_the_results": {"notes": ["By Löwdin's projections, O2's p orbital along the axis of Vzz holds 1.69 electrons, and the two across it 1.64 each on average; O3's p orbital along the axis of Vzz holds 1.71 electrons, and the two across it 1.64 each on average; O4's p orbital along the axis of Vzz holds 1.61 electrons, and the two across it 1.68 each on average. These counts move charge from anions to cations, so they compare only between sites with like neighbours, and to about 0.03 electron. In our tests an imbalance of under 0.2 electron followed the gradient poorly.", "Where the asymmetry is near 1, Vzz's sign and axis say little.", "The remaining notes are on the crystal's structure and ground state.", "Learned potentials relaxed some other structures of this formula and put them higher, and DFT didn't calculate them, so one may still be lower."]}, "run_times": {"this_property": ["r²SCAN single point with electric field gradients (26 atoms, 126 k-points): 15 s on 16 vCPUs (AMD EPYC).", "r²SCAN single point (26 atoms, 126 k-points): 15 s on 16 vCPUs (AMD EPYC).", "Together these used 8.0 vCPU-minutes."]}}